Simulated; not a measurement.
{"formula": "Fe3P", "space_group": "I-4", "property": "relaxed structure and ground state", "method": {"name": "revPBE", "program": "dft", "in_general": "The crystal is relaxed with density functional theory in a plane-wave PAW code, using revPBE, a GGA functional, with spin. DFT starts from a learned potential's guess (PET-MAD or PET-OMat) where that lies near the starting structure, and from the starting structure too where the guess goes far. A few collinear magnetic orders are tried wherever a moment survives, and the relaxation keeps the starting symmetry unless such an order lowers it. All this is at 0 K, for perfectly ordered crystals, without zero-point energy, spin–orbit coupling, a Hubbard U or long-range dispersion forces."}, "values": {"volume_Å3_per_atom": 11.43, "density_g_per_cm3": 7.21, "formation_energy_eV_per_atom": -0.332, "band_gap_eV": 0.0, "magnetic_order": "ferromagnetic", "net_spin_moment_μB_per_formula_unit": 5.91, "largest_atomic_spin_moment_μB": 2.31}, "structure": {"cell": {"a": 9.113, "c": 4.403}, "sites": [["Fe", "8g", 0.0305, 0.137, 0.2416], ["Fe", "8g", 0.0792, 0.6056, 0.0146], ["Fe", "8g", 0.1697, 0.7198, 0.4916], ["P", "8g", 0.0449, 0.2088, 0.7445]], "relaxed_in": "revPBE", "starting_structure": "a calculated one from the Materials Project", "before_relaxation": {"space_group": "I-4", "cell": {"a": 9.099, "c": 4.389}, "sites": [["Fe", "8g", 0.0269, 0.1384, 0.2481], ["Fe", "8g", 0.0817, 0.6032, 0.0112], ["Fe", "8g", 0.1709, 0.717, 0.4893], ["P", "8g", 0.0425, 0.2062, 0.7467]]}}, "notes_on_the_results": {"notes": ["Relaxed Fe₃P: space group I-4, 16 atoms in the primitive cell, 11.43 Å³ per atom, 7.21 g/cm³", "Neighbours: Fe1 has 4 P at 2.29 to 2.34 Å and 10 Fe at 2.50 to 2.91 Å. Fe2 has 2 P at 2.31 and 2.36 Å and 12 Fe at 2.41 to 2.89 Å. Fe3 has 3 P (1 at 2.26, 1 at 2.34 and 1 at 2.41 Å) and 10 Fe at 2.48 to 2.82 Å. P has 9 Fe at 2.26 to 2.41 Å.", "Formation energy: −0.332 eV per atom, from ferromagnetic bcc Fe (space group Im-3m) and black P (space group Cmce; measured enthalpies usually start from red P or else from white P, which lies higher).", "Magnetism: ferromagnetic, with a net moment of 5.91 μB per formula unit (μ₀M = 1.506 T). The moments within atomic spheres, whose radii are about 0.4 of each atom's shortest bond and so grow with it, are Fe1 1.64, Fe2 2.31, Fe3 2.08, P −0.08 μB.", "This is the lowest state found from 25 collinear starts. On the structure relaxed from parallel spins, rougher runs with fewer k-points give the states these energies in meV per Fe, by the share of pairs that are opposed: parallel, 0; none of Fe2–Fe2 at 2.41 Å, none of Fe2–Fe3 at 2.48 Å, none of Fe1–Fe3 at 2.50 Å, all at 2.58 Å and none at 2.67 Å, +52; none of Fe2–Fe2 at 2.41 Å, all of Fe2–Fe3 at 2.48 Å, none of Fe1–Fe3 at 2.50 Å, none at 2.58 Å and none at 2.67 Å, +82; all of Fe2–Fe2 at 2.41 Å, all of Fe2–Fe3 at 2.48 Å, half of Fe1–Fe3 at 2.50 Å, all at 2.58 Å and none at 2.67 Å (1.4 to 1.9 μB on Fe), +187. With each relaxed and with the full k-points, the best other state lies 42 meV per Fe higher. The list leaves out further states, from +89 up.", "Band gap (revPBE): none, so it is a metal. The density of states at the Fermi level, averaged over about 0.1 eV, is 0.86 per eV per atom. Its spin polarisation is 41%, in favour of the minority spin."]}, "run_times": {"this_calculation": ["revPBE single point, 9 runs (16 atoms): from 18 s (180 k-points, light settings) to 54 s (160 k-points, spin-polarised, light settings) on 4 vCPUs (AMD EPYC), summing to 5.3 min.", "revPBE single point, 18 runs (spin-polarised): from 11 s (16 atoms, 180 k-points, light settings) to 37 s (32 atoms, 252 k-points) on 16 vCPUs, summing to 6.0 min.", "revPBE relaxation, 3 runs (spin-polarised): from 28 s (32 atoms, 108 k-points, 6 steps) to 3.2 min (32 atoms, 108 k-points, 7 steps) on 16 vCPUs, summing to 4.7 min.", "revPBE single point (16 atoms, 180 k-points, spin-polarised, light settings): 86 s on 4 vCPUs (AMD EPYC).", "revPBE single point with band energies (16 atoms, 648 k-points, bands at 193 k-points, spin-polarised): 2.5 min on 16 vCPUs (Intel Xeon).", "Together these used 4.0 vCPU-hours."]}}